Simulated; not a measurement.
{"formula": "UVSe3", "space_group": "Pnma", "property": "Bader charges", "method": {"name": "r²SCAN, with Bader's analysis of the density", "program": "our DFT code", "known_error": "In our tests on over 100 crystals, our DFT code's and VASP's mean charges of an element differed by 0.01 e in the median, and by about 0.3 e at most, in perchlorates, where our DFT code's match a calculation with all the electrons."}, "notes": ["A Bader charge is not an oxidation state: in a salt it's usually smaller, and in an alloy it also counts how the atoms share the space.", "Our own script averages the atoms' charges, and gives any maximum of the density on a bond between two like atoms of a non-metal or metalloid to those atoms.", "The values leave out spin–orbit coupling.", "The remaining notes are on the crystal's structure and ground state.", "A partly filled 5f shell has several states in r²SCAN, and a calculation can end in one that is up to 0.1 eV per atom above the lowest, with another gap and another ranking of the magnetic orders.", "The ground state's moments on uranium are the spins alone, without the orbital moments that spin–orbit coupling brings. The real moments on uranium, and their order, may be quite different, or they may vanish.", "r²SCAN puts the filled 5f levels of uranium too high and the empty ones too low, so the real gap may be much wider than r²SCAN's.", "r²SCAN can choose the wrong magnetic order, or give one to a crystal that really has none."], "caution": "The crystal's structure or ground state is in some doubt; see the notes after the results.", "structure": {"cell": {"a": 7.319, "b": 9.52, "c": 6.495}, "sites": [["U", "4c", 0.1188, 0.25, 0.4462], ["V", "4a", 0, 0, 0], ["Se", "4c", 0.4622, 0.25, 0.6447], ["Se", "8d", 0.1805, 0.5622, 0.6642]], "relaxed_in": "r²SCAN", "starting_structure": "a calculated one from the Materials Project"}, "values": {"mean_charges_e": {"U": 1.96, "V": 1.27, "Se": -1.08}, "mean_basin_volumes_Å3": {"U": 20.4, "V": 11.4, "Se": 27.1}}, "ground_state": {"method": "r²SCAN", "program": "our DFT code", "energy_above_hull_meV_per_atom": 0, "magnetic_order": "ferromagnetic"}, "notes_on_the_results": {"notes": ["The remaining notes are on the crystal's structure and ground state.", "The ground state's band edges weren't searched for again with spin–orbit coupling, so its gap with that may be too wide."]}, "run_times": {"this_property": ["Our DFT code, r²SCAN single point with Bader charges (20 atoms, 90 k-points, spin-polarised): 80 s on 16 vCPUs (AMD EPYC)."]}}